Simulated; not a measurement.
{"formula": "Y2Ge5", "space_group": "Pmmn", "property": "vacancy", "of": {"defect": "Y vacancy", "site": ["Y", "2b", 0.25, 0.75, 0.6865], "charge": 0}, "method": {"name": "r²SCAN supercell, relaxed in a fixed cell", "program": "dft", "known_error": "In 25 pure metals the vacancy's energy was 0.3 eV from the measured one on average and up to 1.1 eV off; no alloy or metallic compound was checked, and of magnetic compounds only two oxides, whose O vacancies were 0.3 and 0.9 eV too high."}, "notes": ["It is in a supercell of 84 atoms that repeats every 8.9 Å.", "Its cell was run without spin, so no moment was looked for.", "In the compound the chemical potential of Y is at most its element's, and wherever it is lower, the vacancy costs less by as much.", "An element's sites are numbered in the order in which the structure lists them."], "structure": {"origin_choice": 2, "cell": {"a": 3.897, "b": 4.011, "c": 18.832}, "sites": [["Y", "2a", 0.25, 0.25, 0.1255], ["Y", "2b", 0.25, 0.75, 0.6865], ["Ge", "2a", 0.25, 0.25, 0.4356], ["Ge", "2a", 0.25, 0.25, 0.5667], ["Ge", "2a", 0.25, 0.25, 0.8232], ["Ge", "2b", 0.25, 0.75, 0.0038], ["Ge", "2b", 0.25, 0.75, 0.2611]], "relaxed_in": "r²SCAN", "starting_structure": "a calculated one, made by putting other elements into a structure from the Materials Project or the Crystallography Open Database and relaxing it with the learned potential PET-OMat"}, "values": {"formation_energy_with_its_atom_put_in_its_element_eV": 4.33, "the_same_with_no_atom_moved_eV": 4.51, "element_as": "hcp Y (space group P6_3/mmc, ferromagnetic in r²SCAN, unlike the real metal; the moments lower that metal by about 40 meV per Y atom)", "change_of_net_moment_muB": null}, "ground_state": {"method": "r²SCAN", "program": "dft", "energy_above_hull_meV_per_atom": 38, "magnetic_order": "none"}, "notes_on_the_results": {"notes": ["Of the sites that DFT relaxed, the cheapest is Y2.", "Relaxing moves the nearest atoms: 10 Ge by up to 0.10 Å inwards.", "A learned potential (PET-OMat) gave DFT its first guesses, and found no other low minimum by pushing the atoms around this vacancy. Also relaxed: Y1, 0.27 eV higher (its largest move is Ge's 0.15 Å). That comparison is only on the relaxation's coarser k-points."]}, "run_times": {"this_property": ["The learned potential PET-OMat, relaxations of a supercell with a vacancy (83 atoms, 2 defect positions): 57 s on 16 vCPUs (Intel Xeon).", "r²SCAN relaxation in a fixed cell, 2 runs (12 k-points): 7 s (83 atoms, 5 steps) and 9 s (84 atoms, 4 steps) on one H100 GPU.", "r²SCAN relaxation in a fixed cell (83 atoms, 12 k-points, 8 steps): 1.9 min on 16 vCPUs (AMD EPYC).", "r²SCAN single point, 2 runs: 36 s (14 atoms, 576 k-points) and 4.6 min (83 atoms, 96 k-points) on 16 vCPUs (AMD EPYC).", "r²SCAN single point (14 atoms, 72 k-points): 15 s on 4 vCPUs (AMD EPYC 9R45).", "r²SCAN single point, 2 runs (83 atoms, 12 k-points): 5 s each on one H100 GPU.", "Together these used 2.2 vCPU-hours and 25 s of an H100.", "Its runs, timed or not, include those on the perfect crystal, but not any shared ones behind its element's energy."]}}